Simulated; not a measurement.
{"formula": "K2LaInI6", "space_group": "R3", "property": "relaxed structure and formation energy", "method": {"name": "r²SCAN+rVV10", "program": "our DFT code"}, "notes": ["A learned potential took the relaxation's first steps, and DFT finished it. No distortion of lower symmetry was looked for, except any that an order of spins or orbitals brings, so the crystal may be unstable against one.", "The values with spin–orbit coupling rest on a further run, with no atom moved. All the others leave it out. In our tests on six compounds, our DFT code and VASP differed by 0.01 eV per atom on average in the coupling's effect on the formation energy.", "The hull is built from a list of measured and predicted phases of these elements, in the same method. Most of those were relaxed by a learned potential and then loosely by DFT, which in a few left the potential's cell as it was.", "A label such as K1 counts that element's sites, in the structure's order.", "Our list of phases has no other structure of this formula, so none was compared.", "The gap of a halide in r²SCAN+rVV10 is typically 25 to 35% too narrow, by our tests.", "With spin–orbit coupling a gap in r²SCAN+rVV10 is usually too narrow, so it needn't be nearer the real one than the gap without."], "values": {"formation_energy_eV_per_atom": -1.434, "energy_above_hull_meV_per_atom": 74, "cohesive_energy_eV_per_atom": 3.18, "band_gap_eV": 2.7, "gap_is_direct": false, "least_direct_gap_eV": 2.71, "density_g_per_cm3": 3.84, "volume_Å3_per_atom": 47.24, "magnetic_order": "none", "formation_energy_with_spin_orbit_eV_per_atom": -1.418, "band_gap_with_spin_orbit_eV": 2.57, "least_direct_gap_with_spin_orbit_eV": 2.59, "dimensions_of_bonding": 3, "is_polar": true, "nearest_neighbours_Å": {"La–I": 3.16, "In–I": 3.36, "K–I": 3.45}, "neighbours": {"K1": "6 I (3 at 3.45 and 3 at 3.55 Å) [KI₆ octahedron, angles 77 to 105°]", "K2": "6 I (3 at 3.46 and 3 at 3.59 Å) [KI₆ octahedron, angles 75 to 111°]", "La": "6 I (3 at 3.16 and 3 at 3.18 Å) [LaI₆ octahedron, angles 86 to 93°]", "In": "6 I (3 at 3.36 and 3 at 3.47 Å) [InI₆ octahedron, angles 85 to 102°]", "I1": "1 La at 3.16 Å, 2 K at 3.46 and 3.55 Å and 1 In at 3.47 Å", "I2": "1 La at 3.18 Å, 1 In at 3.36 Å and 2 K at 3.45 and 3.59 Å"}, "lowest_mixture_of_other_formulas": [{"formula": "K2LaI5", "space_group": "Pnma", "share_of_atoms": 0.8, "formation_energy_eV_per_atom": -1.755, "structure_is_from": "the Materials Project"}, {"formula": "InI", "space_group": "Cmcm", "share_of_atoms": 0.2, "formation_energy_eV_per_atom": -0.522, "structure_is_from": "the Materials Project"}], "energy_above_that_mixture_meV_per_atom": 74}, "structure": {"cell": {"a": 8.644, "c": 21.901}, "sites": [["K", "3a", 0, 0, 0], ["K", "3a", 0, 0, 0.4853], ["La", "3a", 0, 0, 0.692], ["In", "3a", 0, 0, 0.2014], ["I", "9b", 0.0052, 0.384, 0.4369], ["I", "9b", 0.049, 0.6781, 0.2691]], "relaxed_in": "r²SCAN+rVV10", "before_relaxation": {"source": "a calculated one from the Alexandria database", "space_group": "R3", "cell": {"a": 8.735, "c": 22.893}, "sites": [["K", "3a", 0, 0, 0], ["K", "3a", 0, 0, 0.4911], ["La", "3a", 0, 0, 0.6932], ["In", "3a", 0, 0, 0.2], ["I", "9b", 0.0079, 0.3856, 0.4352], ["I", "9b", 0.0568, 0.6892, 0.2737]]}}, "notes_on_the_results": {"notes": ["Through its 6 I, La shares corners with 6 In. Through its 6 I, In shares corners with 6 La. That count leaves out K.", "The formation energy is relative to bcc K, double hcp La, fcc In and solid I₂.", "No moments survive from a start with parallel spins.", "The band gap is indirect, from the zone-boundary point k = (0, 0, 1.5) to the zone-boundary point k = (0, 0.5, 1). The least direct gap lies at the zone-boundary point k = (0, 0, 1.5). Here k is in the reciprocal axes of the conventional cell."], "on_the_method": {"known_error": "On compounds with a large volume per atom in our tests, it missed measured formation enthalpies by 0.06 eV per atom and volumes by 1.7% on average. Its competing phases and elements may have used any of our builds. Put on one zero, their energies agreed within 0.13 meV per atom in nine of ten, but about one magnetic run in fifty ended in another state."}}, "run_times": {"relaxation_and_ground_state": ["The learned potential PET-MAD, first guess at the structure, which DFT may not use (10 atoms): 10 s on 4 vCPUs (AMD EPYC).", "Our DFT code, r²SCAN+rVV10 single point, 2 runs (10 atoms): 8 s (16 k-points) and 27 s (25 k-points, spin-polarised) on 4 vCPUs (Intel Xeon).", "Our DFT code, r²SCAN+rVV10 relaxation, 2 runs (10 atoms): 6 s (98 k-points, 2 steps) and 17 s (25 k-points, 6 steps) on 16 vCPUs.", "Our DFT code, r²SCAN+rVV10 single point with band energies, 2 runs (10 atoms, 3×3×3 k-mesh): 8 s (bands at 44 k-points) and 8 s (bands at 41 k-points) on 16 vCPUs (AMD EPYC).", "Our DFT code, r²SCAN+rVV10+SOC single point with band energies, 2 runs (10 atoms, 16 k-points): 12 s (bands at 9 k-points) and 23 s (with a search for the band edges over many further k-points) on 16 vCPUs.", "Together these used 23 vCPU-minutes."]}}